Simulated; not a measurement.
{"formula": "Ba2RhCu2", "space_group": "R-3m", "property": "one free layer's structure and bands, and the energy to peel it off the crystal", "method": {"name": "r²SCAN+rVV10", "program": "our DFT code", "known_error": "In our tests its exfoliation energies lay within the wide scatter of measurements for three crystals and 35% under the one measurement for a fourth, and of gapless layers only graphene has been compared, whose work function it put 0.3 eV too low."}, "notes": ["The layer's values leave out spin–orbit coupling.", "The layer was relaxed with about 14 Å of vacuum between its images, keeping its symmetry, and wasn't tested for distortions or unstable vibrations. Its cell is converged to about 0.3% by its stress, with any steps made between relaxations in fixed cells.", "The space group and the ground state are the bulk crystal's, as are the sizes of the errors in the later notes, though their warnings about the method hold for the layer too."], "caution": "Some of these results are doubtful; see the notes after them.", "structure": {"free_layer": {"layer_group_in_its_standard_setting": "p-3m1", "cell": {"a": 4.341, "b": 4.341, "gamma": 120.0}, "columns": ["element", "x", "y", "height_Å"], "atoms": [["Ba", 0.6667, 0.3333, -2.477], ["Ba", 0.3333, 0.6667, 2.477], ["Rh", 0.0, 0.0, 0.0], ["Cu", 0.3333, 0.6667, -0.401], ["Cu", 0.6667, 0.3333, 0.401]], "relaxed_in": "r²SCAN+rVV10"}, "bulk_crystal": {"cell": {"a": 4.314, "c": 27.882}, "sites": [["Ba", "6c", 0, 0, 0.424], ["Rh", "3a", 0, 0, 0], ["Cu", "6c", 0, 0, 0.3197]], "relaxed_in": "r²SCAN+rVV10", "starting_structure": "a calculated one from the Alexandria database"}}, "values": {"exfoliation_energy_meV_per_Å2": 39.6, "exfoliation_energy_meV_per_atom": 128, "exfoliation_energy_from_a_better_stacking_meV_per_Å2": 41.7, "layer_band_gap_eV": 0.0, "layer_states_at_fermi_level_per_eV_per_atom": 0.54, "layer_work_function_eV": 2.81, "layer_magnetic_order": "none", "layer_thickness_between_outermost_nuclei_Å": 4.95, "layer_strain_when_freed_percent": 0.6, "layer_spacing_in_the_crystal_Å": 9.29, "shortest_contact_between_layers_Å": 4.24}, "ground_state": {"method": "r²SCAN+rVV10", "program": "our DFT code", "energy_above_hull_meV_per_atom": 64, "magnetic_order": "none"}, "repeats": [{"of": "the peeling of one layer", "report": ["VASP repeated the free layer in r²SCAN+rVV10, with its atoms where our DFT code left them, and our DFT code's figures are in brackets: it has no gap either, its highest filled level lies 2.81 eV below the vacuum's (2.81) and the exfoliation energy is 39.7 meV/Å² (39.6)."]}], "notes_on_the_results": {"notes": ["Those differ slightly, which adds to the error of any difference between the runs, and can by itself fail a check.", "By an estimate from runs of rigid layers, the crystal would gain 2.1 meV/Å² by sliding its layers to another stacking.", "The shortest contact between the crystal's layers is Ba–Ba, which may be partly a chemical bond, unlike those in the van der Waals crystals of our tests."]}, "run_times": {"this_property": ["Our DFT code, r²SCAN+rVV10 single point, 4 runs (5 atoms, 1,183 k-points): 18 to 43 s each on 4 vCPUs (AMD EPYC), summing to 2.2 min.", "Our DFT code, r²SCAN+rVV10 single point, 9 runs (5 atoms, 1,183 k-points): 18 to 29 s each on 16 vCPUs (AMD EPYC), summing to 3.5 min.", "Our DFT code, r²SCAN+rVV10 single point, 4 runs (5 atoms, 169 k-points, cell with vacuum): from 16 s to 2.9 min (spin-polarised) on 4 vCPUs (AMD EPYC), summing to 6.3 min.", "Our DFT code, r²SCAN+rVV10 relaxation in a fixed cell, 3 runs (5 atoms, 169 k-points, cell with vacuum): from 18 s (3 steps) to 25 s (4 steps) on 16 vCPUs (AMD EPYC), summing to 62 s.", "Our DFT code, r²SCAN+rVV10 single point with band energies (5 atoms, 169 k-points, bands at 111 k-points, cell with vacuum): 14 s on 16 vCPUs (AMD EPYC).", "Together these used 1.9 vCPU-hours."]}}